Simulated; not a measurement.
{"formula": "Rb3ZrSe3", "space_group": "C2/m", "property": "relaxed structure and formation energy", "method": {"name": "r²SCAN+rVV10", "program": "dft"}, "notes": ["The hull is built from a list of measured and predicted phases of these elements, in the same method. Most of those were relaxed by a learned potential and then loosely by DFT, which in a few left the potential's cell as it was.", "In our tests the cohesive energies of 22 transition metals missed by 0.4 eV per atom on average, and a compound carries its elements' errors in proportion.", "A label such as Rb1 counts that element's sites, in the structure's order.", "The formation energy is relative to bcc Rb, ω-Zr (lower in r²SCAN+rVV10 than its usual form) and trigonal Se.", "Our list of phases has no other structure of this formula, so none was compared."], "caution": "Some of these results are doubtful; see the notes after them.", "structure": {"cell": {"a": 9.155, "b": 13.73, "c": 8.416, "beta": 104.09}, "sites": [["Rb", "4g", 0, 0.1695, 0], ["Rb", "4h", 0, 0.2734, 0.5], ["Rb", "4i", 0.3904, 0, 0.1357], ["Zr", "4i", 0.1563, 0, 0.6394], ["Se", "4i", 0.1175, 0, 0.3193], ["Se", "8j", 0.209, 0.3484, 0.2225]], "relaxed_in": "r²SCAN+rVV10", "before_relaxation": {"source": "a calculated one from the Alexandria database", "space_group": "C2/m", "cell": {"a": 9.331, "b": 14.243, "c": 8.419, "beta": 103.84}, "sites": [["Rb", "4g", 0, 0.1724, 0], ["Rb", "4h", 0, 0.2659, 0.5], ["Rb", "4i", 0.3899, 0, 0.1421], ["Zr", "4i", 0.1588, 0, 0.6381], ["Se", "4i", 0.1097, 0, 0.3148], ["Se", "8j", 0.2064, 0.3524, 0.2262]]}}, "values": {"formation_energy_eV_per_atom": -1.432, "energy_above_hull_meV_per_atom": 35, "cohesive_energy_eV_per_atom": 3.8, "band_gap_eV": 0.55, "gap_is_direct": false, "least_direct_gap_eV": 0.63, "density_g_per_cm3": 3.78, "volume_Å3_per_atom": 36.64, "magnetic_order": "none", "dimensions_of_bonding": 3, "is_polar": false, "nearest_neighbours_Å": {"Zr–Se": 2.55, "Rb–Se": 3.24}, "neighbours": {"Rb1": "6 Se (2 at 3.38, 2 at 3.52 and 2 at 3.62 Å) [RbSe₆ octahedron, angles 72 to 103°]", "Rb2": "6 Se (4 at 3.51 and 2 at 4.29 Å) and 2 Zr at 4.09 Å [2 more Se at 4.65 Å]", "Rb3": "5 Se (1 at 3.24, 2 at 3.51 and 2 at 3.59 Å) and 1 Rb at 3.39 Å", "Zr": "4 Se (2 at 2.55, 1 at 2.61 and 1 at 2.63 Å) and 1 Zr at 3.23 Å [ZrSe₄ tetrahedron, angles 104 to 113°]", "Se1": "2 Zr at 2.61 and 2.63 Å (76° apart) and 5 Rb (1 at 3.24, 2 at 3.52 and 2 at 4.29 Å)", "Se2": "1 Zr at 2.55 Å and 6 Rb at 3.38 to 3.62 Å"}, "lowest_mixture_of_other_formulas": [{"formula": "Rb4ZrSe4", "space_group": "P4_2/nmc", "share_of_atoms": 0.643, "formation_energy_eV_per_atom": -1.508, "structure_is_from": "Alexandria"}, {"formula": "Rb2Se", "space_group": "Pnma", "share_of_atoms": 0.214, "formation_energy_eV_per_atom": -1.264, "structure_is_by_analogy": true}, {"formula": "ZrSe", "space_group": "P-6m2", "share_of_atoms": 0.143, "formation_energy_eV_per_atom": -1.592, "structure_is_from": "the Materials Project"}], "energy_above_that_mixture_meV_per_atom": 35}, "notes_on_the_results": {"notes": ["DFT reaches this structure both by itself and after a learned potential has taken the relaxation's first steps. No distortion of lower symmetry was looked for, except any that an order of spins or orbitals brings, so the crystal may be unstable against one.", "With a gap as narrow as this crystal's, r²SCAN+rVV10 can put the wrong valley lowest, as it does in Ge.", "Through its 4 Se, Zr shares an edge with 1 Zr. That count leaves out Rb.", "The Rb₂Se in the mixture lies 3 meV per atom below a measured form, which is in space group Fm-3m (COD 1535077).", "No moments survive from a start with parallel spins.", "The band gap is indirect, from the zone-boundary point k = (0.5, 0.5, 0) to Γ. The least direct gap lies at Γ. Here k is in the reciprocal axes of the conventional cell.", "At its size, the gap in r²SCAN+rVV10 is typically 20 to 40% too narrow, by our tests, and can be under half the real one."], "on_the_method": {"known_error": "On compounds with a large volume per atom in our tests, it missed measured formation enthalpies by 0.06 eV per atom and volumes by 1.7% on average. Its competing phases and elements may have used any of our builds. Put on one zero, their energies agreed within 0.13 meV per atom in nine of ten, but about one magnetic run in fifty ended in another state."}}, "run_times": {"relaxation_and_ground_state": ["The learned potential PET-MAD, first guess at the structure, which DFT may not use (14 atoms): 13 s on 4 vCPUs (AMD EPYC).", "r²SCAN+rVV10 single point, 4 runs (14 atoms): from 8 s (96 k-points) to 14 s (3×3×3 k-mesh, spin-polarised) on 16 vCPUs, summing to 47 s.", "r²SCAN+rVV10 relaxation, 3 runs (14 atoms): from 12 s (84 k-points, 2 steps) to 21 s (36 k-points, 8 steps) on 16 vCPUs (Intel Xeon), summing to 47 s.", "r²SCAN+rVV10 single point with band energies, 2 runs (14 atoms, 45 k-points): 9 s (bands at 27 k-points) and 32 s (bands at 101 k-points) on 16 vCPUs (Intel Xeon).", "Together these used 37 vCPU-minutes."]}}